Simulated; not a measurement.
{"formula": "GaAlF4", "space_group": "C2/m", "property": "band gap", "method": {"name": "HSE06, without phonons or spin–orbit coupling, but for the values that name the coupling", "program": "dft"}, "notes": ["Coordinates of k are in the reciprocal axes of the conventional cell."], "caution": "The crystal's structure or ground state is in some doubt; see the notes after the results.", "values": {"band_gap_eV": 4.49, "gap_type": "indirect", "valence_top_at": "Γ", "conduction_bottom_at": "zone-boundary point k = (0, 1, 0)", "least_direct_gap_eV": 4.77, "least_direct_gap_at": "zone-boundary point k = (0, 0, 0.5)", "band_gap_with_spin_orbit_eV": 4.48}, "structure": {"cell": {"a": 7.101, "b": 6.999, "c": 6.988, "beta": 115.87}, "sites": [["Ga", "4i", 0.2404, 0, 0.4446], ["Al", "4e", 0.25, 0.25, 0], ["F", "4g", 0, 0.2977, 0], ["F", "4i", 0.1719, 0, 0.9305], ["F", "8j", 0.1432, 0.3085, 0.725]], "relaxed_in": "r²SCAN+rVV10", "starting_structure": "a calculated one from the Alexandria database"}, "ground_state": {"method": "r²SCAN+rVV10", "program": "dft", "energy_above_hull_meV_per_atom": 136, "band_gap_eV": 3.91, "magnetic_order": "none"}, "notes_on_the_results": {"notes": ["The gap with spin–orbit coupling is HSE06's, less the 0.01 eV that the coupling takes from the gap in r²SCAN on this structure.", "The remaining notes are on the crystal's structure and ground state.", "Another structure of this formula, one built by analogy with a form of TlAlF₄, in space group C2/c, lies 11 meV per atom below the crystal."], "on_the_method": {"known_error": "In our tests on ten ionic halides to which it gave 4 to 6 eV, HSE06 was 1.1 to 2.6 eV narrower than the measured band gap."}}, "run_times": {"this_property": ["HSE06 single point with band energies (12 atoms, 45 k-points, bands at 3 k-points): 10 s on 16 vCPUs (AMD EPYC).", "r²SCAN single point, 2 runs (12 atoms): 7 s (75 k-points) and 13 s (256 k-points) on 4 vCPUs (AMD EPYC).", "r²SCAN single point with band energies (12 atoms, 75 k-points, bands at 135 k-points): 8 s on 16 vCPUs (AMD EPYC).", "r²SCAN single point with band energies, 2 runs (12 atoms, 75 k-points): 8 s (bands at 26 k-points) and 8 s (bands at 15 k-points) on 4 vCPUs (AMD EPYC).", "r²SCAN+SOC single point with band energies (12 atoms, 75 k-points, with a search for the band edges over many further k-points): 7 s on 16 vCPUs (AMD EPYC).", "Together these used 9.1 vCPU-minutes.", "Of these, the runs added for a study of the band edges with spin–orbit coupling (methods run: r²SCAN, r²SCAN+SOC) used 6.4 vCPU-minutes.", "A calculation may also rest on runs that weren't added for it."]}}